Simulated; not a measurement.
{"formula": "NaTlBa2Br6", "space_group": "R3", "property": "Bader charges", "method": {"name": "r²SCAN+rVV10, with Bader's analysis of the density", "program": "our DFT code", "known_error": "In our tests on over 100 crystals, our DFT code's and VASP's mean charges of an element differed by 0.01 e in the median, and by about 0.3 e at most, in perchlorates, where our DFT code's match a calculation with all the electrons."}, "notes": ["A Bader charge is not an oxidation state: in a salt it's usually smaller, and in an alloy it also counts how the atoms share the space.", "Our own script averages the atoms' charges, and gives any maximum of the density on a bond between two like atoms of a non-metal or metalloid to those atoms.", "The values leave out spin–orbit coupling.", "The remaining notes are on the crystal's structure and ground state.", "Without spin–orbit coupling, the gap in r²SCAN+rVV10 of a halide of Tl or Pb is typically about 10% too narrow.", "With spin–orbit coupling a gap in r²SCAN+rVV10 is usually too narrow, so it needn't be nearer the real one than the gap without."], "structure": {"cell": {"a": 8.055, "c": 20.621}, "sites": [["Na", "3a", 0, 0, 0], ["Tl", "3a", 0, 0, 0.4918], ["Ba", "3a", 0, 0, 0.207], ["Ba", "3a", 0, 0, 0.6995], ["Br", "9b", 0.0071, 0.3712, 0.2657], ["Br", "9b", 0.0516, 0.6688, 0.7619]], "relaxed_in": "r²SCAN+rVV10", "starting_structure": "a calculated one from the Alexandria database"}, "values": {"mean_charges_e": {"Na": 0.88, "Tl": 0.67, "Ba": 1.58, "Br": -0.78}, "mean_basin_volumes_Å3": {"Na": 9.9, "Tl": 32.7, "Ba": 29.1, "Br": 45.3}}, "ground_state": {"method": "r²SCAN+rVV10", "program": "our DFT code", "energy_above_hull_meV_per_atom": 103, "magnetic_order": "none"}, "notes_on_the_results": {"notes": ["The basins leave out 3% of the cell, where the density is under 0.001 electrons per bohr³."]}, "run_times": {"this_property": ["Our DFT code, r²SCAN+rVV10 single point with Bader charges (10 atoms, 100 k-points): 37 s on 4 vCPUs (Intel Xeon)."]}}